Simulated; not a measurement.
{"formula": "ScMg2Zn6", "space_group": "P6/mmm", "property": "Bader charges", "method": {"name": "r²SCAN, with Bader's analysis of the density", "program": "our DFT code", "known_error": "In our tests on over 100 crystals, our DFT code's and VASP's mean charges of an element differed by 0.01 e in the median, and by about 0.3 e at most, in perchlorates, where our DFT code's match a calculation with all the electrons."}, "notes": ["A Bader charge is not an oxidation state: in a salt it's usually smaller, and in an alloy it also counts how the atoms share the space.", "Our own script averages the atoms' charges, and gives any maximum of the density on a bond between two like atoms of a non-metal or metalloid to those atoms.", "Electrons between the atoms, as in an electride, count as an atom's unless the density has a maximum there."], "structure": {"cell": {"a": 7.532, "c": 3.061}, "sites": [["Sc", "1a", 0, 0, 0], ["Mg", "2c", "1/3", "2/3", 0], ["Zn", "6k", 0.3336, 0, 0.5]], "relaxed_in": "r²SCAN", "starting_structure": "a calculated one from the Alexandria database"}, "values": {"mean_charges_e": {"Sc": 1.48, "Mg": 1.57, "Zn": -0.77}, "mean_basin_volumes_Å3": {"Sc": 11.7, "Mg": 6.4, "Zn": 21.0}}, "ground_state": {"method": "r²SCAN", "program": "our DFT code", "energy_above_hull_meV_per_atom": 60, "magnetic_order": "none"}, "run_times": {"this_property": ["Our DFT code, r²SCAN single point with Bader charges (9 atoms, 784 k-points): 29 s on 4 vCPUs (Intel Xeon)."]}}